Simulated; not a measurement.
{"formula": "V6IrPt", "space_group": "Pm-3", "property": "Bader charges", "method": {"name": "r²SCAN, with Bader's analysis of the density", "program": "our DFT code", "known_error": "In our tests on over 100 crystals, our DFT code's and VASP's mean charges of an element differed by 0.01 e in the median, and by about 0.3 e at most, in perchlorates, where our DFT code's match a calculation with all the electrons."}, "notes": ["A Bader charge is not an oxidation state: in a salt it's usually smaller, and in an alloy it also counts how the atoms share the space.", "Our own script averages the atoms' charges, and gives any maximum of the density on a bond between two like atoms of a non-metal or metalloid to those atoms.", "Electrons between the atoms, as in an electride, count as an atom's unless the density has a maximum there.", "The values leave out spin–orbit coupling."], "structure": {"cell": {"a": 4.769}, "sites": [["V", "6f", 0.2482, 0, 0.5], ["Ir", "1a", 0, 0, 0], ["Pt", "1b", 0.5, 0.5, 0.5]], "relaxed_in": "r²SCAN", "starting_structure": "a calculated one from the Open Quantum Materials Database"}, "values": {"mean_charges_e": {"V": 0.79, "Ir": -2.43, "Pt": -2.3}, "mean_basin_volumes_Å3": {"V": 10.6, "Ir": 22.8, "Pt": 22.3}}, "ground_state": {"method": "r²SCAN", "program": "our DFT code", "energy_above_hull_meV_per_atom": 4, "magnetic_order": "none"}, "run_times": {"this_property": ["Our DFT code, r²SCAN single point with Bader charges (8 atoms, 864 k-points): 21 s on 4 vCPUs (AMD EPYC)."]}}